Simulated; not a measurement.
{"formula": "Pb2O3", "space_group": "Pmn2_1", "property": "Bader charges", "method": {"name": "r²SCAN, with Bader's analysis of the density", "program": "our DFT code", "known_error": "In our tests on over 100 crystals, our DFT code's and VASP's mean charges of an element differed by 0.01 e in the median, and by about 0.3 e at most, in perchlorates, where our DFT code's match a calculation with all the electrons."}, "notes": ["Sites are numbered by element in the order of the structure's list, and are given only where an element's atoms differ by 0.05 e or more.", "A Bader charge is not an oxidation state: in a salt it's usually smaller, and in an alloy it also counts how the atoms share the space.", "Our own script averages the atoms' charges, and gives any maximum of the density on a bond between two like atoms of a non-metal or metalloid to those atoms.", "The values leave out spin–orbit coupling."], "caution": "The crystal's structure or ground state is in some doubt; see the notes after the results.", "structure": {"cell": {"a": 3.529, "b": 7.31, "c": 5.673}, "sites": [["Pb", "2a", 0, 0.0997, 0], ["Pb", "2a", 0, 0.386, 0.4788], ["O", "2a", 0, 0.4066, 0.0392], ["O", "2a", 0, 0.8537, 0.2573], ["O", "2a", 0, 0.8619, 0.7504]], "relaxed_in": "r²SCAN", "starting_structure": "a calculated one from the Alexandria database"}, "values": {"mean_charges_e": {"Pb": 1.72, "O": -1.14}, "charges_of_unlike_sites_e": {"Pb1": 2.07, "Pb2": 1.36, "O1": -1.19, "O2": -1.12, "O3": -1.12}, "mean_basin_volumes_Å3": {"Pb": 17.3, "O": 12.9}}, "ground_state": {"method": "r²SCAN", "program": "our DFT code", "energy_above_hull_meV_per_atom": 93, "magnetic_order": "none"}, "notes_on_the_results": {"notes": ["The remaining notes are on the crystal's structure and ground state.", "Another structure of this formula, one from the Materials Project in space group P2_1/c, lies 85 meV per atom below the crystal.", "In r²SCAN, a gap as narrow as this crystal's is often half the real one, or less."]}, "run_times": {"this_property": ["Our DFT code, r²SCAN single point with Bader charges (10 atoms, 280 k-points): 28 s on 4 vCPUs (AMD EPYC)."]}}